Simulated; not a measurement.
{"formula": "Na3Sb", "space_group": "Fm-3m", "property": "band gap", "method": {"name": "HSE06, without phonons or spin–orbit coupling, but for the values that name the coupling", "program": "dft", "known_error": "In our tests on 150 semiconductors to which it gave 1 to 4 eV, HSE06 missed the measured gap by 0.3 eV on average, and was up to about 1 eV too narrow in ionic ones."}, "notes": ["The change that spin–orbit coupling makes to the gap is from HSE06 made self-consistent with it.", "In our tests on 16 gaps under 4 eV, HSE06 with the coupling was 0.2 eV narrower than measured on average, and it can be 1 eV narrower in an ionic crystal."], "structure": {"cell": {"a": 7.427}, "sites": [["Na", "4a", 0, 0, 0], ["Na", "8c", 0.25, 0.25, 0.25], ["Sb", "4b", 0.5, 0.5, 0.5]], "relaxed_in": "r²SCAN+rVV10", "starting_structure": "a calculated one from the Materials Cloud three-dimensional crystals database, as copied in the data set Massive Atomic Diversity"}, "values": {"band_gap_eV": 1.15, "gap_type": "direct", "valence_top_at": "Γ", "conduction_bottom_at": "Γ", "least_direct_gap_eV": 1.15, "band_gap_with_spin_orbit_eV": 0.96, "least_direct_gap_with_spin_orbit_eV": 0.96}, "measured": ["Measured on Na3Sb (hexagonal, Na3As type, P63/mmc): band gap 1.1 eV (n-type).", "Measured on Na3Sb (hexagonal, P63/mmc): band gap 1.1 eV (n-type photocathode).", "Measured on Na3Sb (α, P63/mmc): band gap 1.1 eV."], "ground_state": {"method": "r²SCAN+rVV10", "program": "dft", "energy_above_hull_meV_per_atom": 15, "band_gap_eV": 1.17, "band_gap_with_spin_orbit_eV": 1.0, "magnetic_order": "none"}, "notes_on_the_results": {"notes": ["The remaining notes are on the crystal's structure and ground state.", "The crystal lies 15 meV per atom above another structure of this formula, a measured one (COD 1010292) in space group P6_3/mmc."]}, "run_times": {"this_property": ["HSE06 single point with band energies (4 atoms, 5×5×5 k-mesh, bands at 3 k-points): 10 s on 16 vCPUs (AMD EPYC).", "HSE06 single point (4 atoms, 4×4×4 k-mesh): 7 s on 16 vCPUs (AMD EPYC).", "HSE06+SOC single point (4 atoms, 4×4×4 k-mesh): 18 s on 16 vCPUs (AMD EPYC).", "Together these used 9.3 vCPU-minutes."]}}